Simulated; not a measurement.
{"formula": "PaPu4O10", "space_group": "I4/m", "property": "electric field gradients and quadrupole couplings", "method": {"name": "r²SCAN+U (U = 1 eV on Pu)", "program": "dft", "known_error": "In our tests on 74 crystals, none a known magnet or with a U, 83 quadrupole couplings lay typically 10% from the measured ones, but small ones can be far off, and in four salts with nearly degenerate d orbitals Fe's Mössbauer splittings were mostly 1.6 to 3 times too large."}, "notes": ["The gradients are for atoms at rest. Vzz is the tensor's principal value of largest size. A coupling is the size of eQVzz/h, for the isotope's tabulated quadrupole moment Q (Stone, IAEA, INDC(NDS)-0833, 2021). A site's number counts its element's sites in the structure's order.", "Spin–orbit coupling is left out, which can move the gradients at and beside Pa and Pu. In our tests it moved some heavy elements' by next to nothing, and Bi's in Bi₂Se₃ by over half.", "The remaining notes are on the crystal's structure and ground state.", "Few compounds of Pa have been made, so a missing competing phase is likelier than usual.", "r²SCAN+U can choose the wrong magnetic order, or give one to a crystal that really has none."], "caution": "Some of these results are doubtful; see the notes after them.", "values": {"sites": {"Pa": {"Vzz_1e21_V_per_m2": null}, "Pu": {"Vzz_1e21_V_per_m2": null}, "O1": {"Vzz_1e21_V_per_m2": -0.69, "asymmetry": 0.74, "Vzz_axis": "at 69° to its shortest bond (to Pu)", "isotope": "17O", "quadrupole_coupling_size_MHz": 0.43, "highest_NQR_line_MHz": 0.119}, "O2": {"Vzz_1e21_V_per_m2": -0.79, "asymmetry": 0.22, "isotope": "17O", "quadrupole_coupling_size_MHz": 0.487, "highest_NQR_line_MHz": 0.145}}}, "structure": {"cell": {"a": 8.591, "c": 5.413}, "sites": [["Pa", "2a", 0, 0, 0], ["Pu", "8h", 0.1992, 0.4007, 0], ["O", "4d", 0, 0.5, 0.25], ["O", "16i", 0.099, 0.1946, 0.2453]], "relaxed_in": "r²SCAN+U (U = 1 eV on Pu)", "starting_structure": "a calculated one from the Alexandria database"}, "ground_state": {"method": "r²SCAN+U", "program": "dft", "energy_above_hull_meV_per_atom": 1, "magnetic_order": "ferromagnetic", "kind_of_order_is_decided_in_this_method": false}, "notes_on_the_results": {"notes": ["In 10²¹ V/m², Vzz comes out as +5.65 (asymmetry 0.88) at Pa and −15.8 (asymmetry 0.30) at Pu. That isn't given as a value, since the f shell may be partly filled, and this calculation can't be relied on for which of its orbitals are filled.", "By Löwdin's projections, O1's p orbital along the axis of Vzz holds 1.63 electrons, and the two across it 1.61 each on average; O2's p orbital along the axis of Vzz holds 1.62 electrons, and the two across it 1.60 each on average. These counts move charge from anions to cations, so they compare only between sites with like neighbours, and to about 0.03 electron. In our tests an imbalance of under 0.2 electron followed the gradient poorly.", "The gradients are those of the magnetic state, whose order, uneven filling of the orbitals or slight distortion can give a site a gradient or an asymmetry that the structure's symmetry forbids. Where it makes a site's atoms differ, the largest is given. Vzz runs from −0.79 to +0.66 at O2 and from −15.8 to +10.5 at Pu. An NQR line leaves out the hyperfine field of that order, which would split it.", "Where the asymmetry is near 1, Vzz's sign and axis say little.", "The remaining notes are on the crystal's structure and ground state.", "The ground state's moments on plutonium are the spins alone, without the orbital moments that spin–orbit coupling brings. The real moments on plutonium, and their order, may be quite different, or they may vanish.", "The magnetic order is undecided, since the lowest states are too close to rank with confidence.", "An order of the f orbitals strains the crystal by up to 0.3% and shifts atoms by up to 0.02 Å, which is averaged out in the structure that is given.", "The electrons with a U may settle in several states, and this is the lowest that a search found in this cell.", "The ground state's Fermi level lies about 0.2 eV above a gap of about 0.9 eV, with 1 electron between them for every 15 atoms. r²SCAN puts the filled 5f levels of protactinium too high and the empty ones too low, which can close a gap, and then makes its magnetic order unreliable. Such salts are usually insulators, so the real crystal may well have a gap."]}, "run_times": {"this_property": ["r²SCAN+U single point with electric field gradients, 2 runs (15 atoms, spin-polarised): 6.7 min (504 k-points) and 16 min (1,200 k-points) on 16 vCPUs (Intel Xeon).", "r²SCAN+U single point (15 atoms, 640 k-points, spin-polarised): 8.8 min on 16 vCPUs (Intel Xeon).", "Together these used 8.5 vCPU-hours."]}}